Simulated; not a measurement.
{"formula": "CuV2S4", "space_group": "Fd-3m", "property": "relaxed structure and ground state", "method": {"name": "rVV10", "program": "VASP 6.6.1", "in_general": "The crystal is relaxed with density functional theory in VASP, a plane-wave PAW code, using rVV10, a nonlocal van der Waals functional, with spin. DFT starts from a learned potential's guess (PET-MAD or PET-OMat) where that lies near the starting structure, and from the starting structure too where the guess goes far. A few collinear magnetic orders are tried wherever a moment survives, and the relaxation keeps the starting symmetry unless such an order lowers it. All this is at 0 K, for perfectly ordered crystals, without zero-point energy, spin–orbit coupling or a Hubbard U. VASP gives the energies, forces and stresses, and our own optimiser moves the atoms and the cell, with the stress corrected for the finite cutoff.", "caveats": ["This functional's exchange is a GGA's, which makes a magnetic insulator's gap far too narrow, or closes it. In our test rev-vdW-DF2 gave NiCl₂ 1.0 eV, where HSE06 gave 4.2.", "The ground state's runs didn't search the filling of the open d or f shell, so a state of lower energy, perhaps with a gap, may have been missed."]}, "notes": ["This functional's exchange is a GGA's, which makes a magnetic insulator's gap far too narrow, or closes it. In our test rev-vdW-DF2 gave NiCl₂ 1.0 eV, where HSE06 gave 4.2."], "values": {"volume_Å3_per_atom": 17.37, "density_g_per_cm3": 4.01, "formation_energy_eV_per_atom": -0.818, "band_gap_eV": 0.0, "magnetic_order": "antiferromagnetic", "net_spin_moment_μB_per_formula_unit": 0.0, "largest_atomic_spin_moment_μB": 1.17}, "structure": {"origin_choice": 2, "cell": {"a": 9.907}, "sites": [["Cu", "8a", 0.125, 0.125, 0.125], ["V", "16d", 0.5, 0.5, 0.5], ["S", "32e", 0.2559, 0.2559, 0.2559]], "relaxed_in": "rVV10", "starting_structure": "a calculated one from the Materials Project", "before_relaxation": {"space_group": "Fd-3m", "origin_choice": 2, "cell": {"a": 9.872}, "sites": [["Cu", "8a", 0.125, 0.125, 0.125], ["V", "16d", 0.5, 0.5, 0.5], ["S", "32e", 0.2561, 0.2561, 0.2561]]}}, "notes_on_the_results": {"notes": ["Relaxed CuV₂S₄: space group Fd-3m, 14 atoms in the primitive cell, 17.37 Å³ per atom, 4.01 g/cm³", "Neighbours: Cu has 4 S at 2.25 Å [CuS₄ tetrahedron]. V has 6 S at 2.42 Å [VS₆ octahedron]. S has 1 Cu at 2.25 Å and 3 V at 2.42 Å. The shortest V–V distance is 3.50 Å.", "Formation energy: −0.818 eV per atom, from fcc Cu (space group Fm-3m), bcc V (space group Im-3m) and orthorhombic S₈ (space group Fddd).", "Magnetism: antiferromagnetic, with no net moment. Spins are opposed in 2/3 of the V–V pairs at 3.50 Å. The spins form alternating (100) layers, 2.5 Å apart. The moments within atomic spheres, whose radii are about 0.4 of each atom's shortest bond and so grow with it, are V ±1.17 μB.", "This is the lowest state found from 14 collinear starts. On the structure relaxed from parallel spins, rougher runs with fewer k-points give the states these energies in meV per V, by the share of V–V pairs that are opposed: this order (2/3 at 3.51 Å and 2/3 at 6.09 Å), −11.7; 2/3 at 3.51 Å and 1/3 at 6.09 Å, −3.1; half at 3.51 Å and half at 6.09 Å, −1.6; parallel, 0. With each relaxed and with the full k-points, this state lies 15.6 meV per V below parallel spins. The list leaves out further states, from +5.7 up.", "This order strains the crystal by up to 0.7%, which is averaged out in the structure above.", "Band gap (rVV10): none, so it is a metal. The density of states at the Fermi level, averaged over about 0.1 eV, is 0.70 per eV per atom."]}, "run_times": {"this_calculation": ["VASP, rVV10 single point, 18 runs (14 atoms): from 51 s (3×3×3 k-mesh, spin-polarised, light settings) to 8.8 min (200 k-points, spin-polarised) on 16 vCPUs, summing to 53 min.", "VASP, rVV10 single point, 2 runs (28 atoms, 64 k-points, spin-polarised, light settings): 3.4 to 4.0 min each on 32 vCPUs (AMD EPYC).", "The learned potential PET-OMat, finite-difference Hessian to precondition DFT's relaxation, 2 runs (14 atoms): 9 to 11 s each on 4 vCPUs (Intel Xeon).", "VASP, rVV10 relaxation, 2 runs (14 atoms, 5×5×5 k-mesh, spin-polarised): 5.2 min (3 steps) and 17 min (4 steps) on 16 vCPUs (Intel Xeon).", "VASP, rVV10 single point with band energies (14 atoms, 200 k-points, bands at 95 k-points, spin-polarised): 23 min on 16 vCPUs (AMD EPYC).", "Together these used 30 vCPU-hours."]}}